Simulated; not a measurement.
{"material": "amorphous Si₂₃As₁₀Te₆₇", "family": "selector and phase-change alloys", "design": {"base": "Te", "second": "Si", "second_percent": 23, "third": "As", "third_percent": 10, "fourth": null, "fourth_percent": 0}, "nominal_atomic_percent": {"As": 10.0, "Si": 23.0, "Te": 67.0}, "method": "One cell of this glass, which learned potentials quenched from the melt and DFT then relaxed. One cell's values scatter about the glass's. The melts were cooled under a load, which was chosen to bring six trial glasses near their measured densities. So fast a quench leaves more disorder than a real glass has, and the composition may really crystallise or unmix. VASP then calculated the cells in r²SCAN+rVV10 at one k-point, without spin. A cell counts as relaxed if no force is over 0.15 eV/Å. A learned potential proposes how the ions follow a strain or a field, and directions in which it slides are pinned. That can leave one cell's modulus a fifth too high. The moduli are Voigt's averages, an upper bound. Neighbours are counted within 0.4 Å of the sum of their covalent radii but not across four-membered rings, and their means are over the atoms. The mean bond length averages each kind of bond's median. The formation energy is from the elements' crystals and molecules, whose runs had their own cutoff and k-meshes, with no correction. The electrons' responses are plain r²SCAN's. The spectrum is of independent electrons on a finer mesh, with the empty bands raised by HSE06's shift. Tauc's line is fitted where α is 100,000 to 400,000 per cm. The index is at 1550 nm, from that spectrum alone. The index leaves out the defects' absorption, below the Tauc gap or under 0.25 eV in r²SCAN. A nearly gapless cell's index can be a fifth from the others'.", "check_against_measurements": {"summary": "Against measurements on chalcogenide films and glasses, this method's mean error, and its root-mean-square error in a change, were: density 3% low and 4% (32 cases, and 1 with no value); Young's modulus 14% low and 20% (32 cases); index 7% high and 11% (18 cases); dielectric constant κ 4% high and 24% (8 cases, and 2 with no value); Tauc gap 22% low and 29% (27 cases). Over amorphous materials of all sorts, they were 1% high and 2% for 50 bond lengths, and 1% high and 13% for 53 coordination numbers. Between like materials the Tauc gap did no better than predicting no change. There were too few cases to judge dielectric constant κ. No formation energy or thermal conductivity was compared.", "properties": {"density": {"bar": "met", "least_change_taken_as_resolved": "10%"}, "Young's modulus": {"bar": "missed, with an error in a change of 20%, against a bar of 13% and 44% for predicting no change", "least_change_taken_as_resolved": "22%"}, "refractive index": {"bar": "missed, with an error in a change of 11%, against a bar of 3.5% and 22% for predicting no change", "least_change_taken_as_resolved": "13%"}, "mean bond length": {"bar": "missed, with an error in a change of 2.7% among films, against a bar of 2% and 22% for predicting no change", "least_change_taken_as_resolved": "4%"}, "mean coordination number": {"bar": "missed, with an error in a change of 13% (15% among films), against a bar of 10% and 69% for predicting no change", "least_change_taken_as_resolved": "17%"}}, "failed": {"Tauc gap, between like materials": "an error in a change of 29%, against a bar of 9% and 24% for predicting no change"}}, "atoms_in_the_cell": {"As": 10, "Si": 23, "Te": 67}, "density_g_per_cm3": 4.617, "youngs_modulus_gpa": 15.412, "mean_coordination": 2.58, "mean_bond_length_angstrom": 2.572, "formation_energy_ev_per_atom": 0.039, "refractive_index": 3.393, "tauc_gap_ev": 0.859, "bulk_modulus_gpa": 11.932, "shear_modulus_gpa": 5.998, "electronic_dielectric_constant": 11.302, "hse06_gap_between_levels_at_gamma_ev": 0.625, "failures": [], "structure_from_the_learned_potential": {"cubic_cell_side_angstrom": 15.125, "positions_angstrom": {"As": [[13.183, 3.229, 9.788], [13.312, 14.631, 11.172], [5.118, 3.33, 11.209], [9.584, 12.458, 11.67], [3.238, 8.802, 12.744], [14.924, 9.914, 6.13], [13.87, 14.914, 14.598], [3.783, 2.213, 3.106], [4.476, 3.414, 14.697], [3.245, 8.16, 8.014]], "Si": [[13.342, 1.174, 1.366], [6.758, 3.973, 14.69], [7.859, 6.318, 5.731], [4.949, 8.656, 6.395], [10.317, 14.659, 0.168], [0.997, 8.317, 4.843], [12.651, 0.982, 12.923], [2.368, 10.935, 13.491], [7.125, 3.943, 8.251], [0.73, 11.394, 4.483], [11.424, 11.7, 6.156], [8.317, 9.314, 12.668], [9.9, 5.571, 6.523], [8.283, 12.264, 4.56], [11.534, 15.015, 9.634], [1.781, 1.899, 1.786], [14.417, 1.207, 9.913], [11.46, 8.063, 13.268], [7.223, 12.815, 12.071], [1.977, 6.918, 6.465], [13.585, 5.971, 5.866], [12.635, 14.087, 7.81], [14.507, 8.87, 13.014]], "Te": [[1.832, 13.445, 1.191], [10.013, 4.941, 0.788], [10.135, 0.982, 13.231], [13.87, 12.055, 3.033], [3.845, 5.082, 12.791], [3.864, 14.293, 3.844], [5.482, 15.041, 6.088], [3.3, 4.952, 5.572], [11.606, 14.134, 5.505], [12.75, 11.605, 8.296], [4.082, 4.643, 1.849], [1.769, 2.73, 6.458], [14.876, 0.085, 7.711], [1.756, 10.311, 7.877], [1.8, 13.426, 5.573], [1.033, 4.214, 1.185], [6.906, 3.973, 5.701], [11.609, 7.409, 6.572], [7.387, 6.323, 0.362], [9.09, 10.892, 6.533], [1.138, 8.037, 11.433], [2.204, 0.609, 14.787], [9.871, 9.435, 14.647], [5.547, 0.858, 1.697], [2.031, 12.486, 11.533], [12.321, 10.15, 4.305], [2.712, 7.628, 15.016], [9.778, 11.973, 2.604], [9.35, 13.783, 9.462], [13.123, 3.499, 5.875], [10.398, 3.468, 5.256], [12.124, 12.993, 14.774], [7.761, 2.712, 1.521], [10.785, 2.252, 9.425], [4.091, 11.364, 10.087], [1.457, 2.18, 10.79], [0.113, 10.721, 14.562], [12.589, 9.453, 11.499], [10.603, 6.723, 2.814], [4.823, 7.439, 4.232], [9.199, 10.134, 10.488], [15.1, 0.699, 3.139], [3.878, 11.858, 0.201], [6.351, 10.753, 13.279], [7.53, 3.341, 12.362], [8.061, 14.746, 5.181], [9.219, 5.292, 8.909], [14.516, 6.782, 3.657], [11.022, 0.806, 2.242], [6.674, 14.801, 13.423], [10.319, 6.004, 12.346], [5.234, 8.317, 0.584], [15.114, 6.304, 7.846], [6.025, 13.252, 9.844], [8.127, 13.5, 0.603], [6.195, 11.166, 3.775], [2.303, 9.811, 3.273], [13.478, 3.343, 12.454], [4.94, 11.175, 6.226], [7.997, 7.555, 3.561], [13.383, 3.598, 0.788], [3.101, 1.634, 8.599], [6.999, 7.781, 7.601], [5.303, 5.254, 9.447], [7.154, 1.628, 9.005], [13.409, 7.18, 14.579], [7.702, 6.9, 12.102]]}}, "structure_relaxed_by_dft": {"cubic_cell_side_angstrom": 15.293, "positions_angstrom": {"As": [[13.692, 3.024, 10.114], [13.515, 14.642, 11.648], [5.353, 3.308, 11.087], [9.481, 12.543, 11.984], [3.093, 9.099, 12.561], [15.255, 10.104, 6.264], [14.073, 14.931, 15.044], [3.835, 2.53, 2.953], [4.456, 3.411, 14.54], [3.388, 7.9, 8.088]], "Si": [[13.536, 1.048, 1.63], [6.812, 3.792, 14.593], [7.973, 6.36, 5.485], [4.977, 8.456, 6.363], [10.476, 14.683, 0.36], [1.09, 8.457, 4.92], [12.875, 0.867, 13.36], [2.232, 11.13, 13.568], [7.347, 3.931, 7.948], [0.988, 11.585, 4.647], [11.586, 11.989, 6.309], [8.19, 9.432, 12.833], [10.064, 5.668, 6.206], [8.305, 12.605, 4.718], [11.826, 15.062, 10.04], [1.735, 2.026, 1.839], [14.791, 0.936, 10.363], [11.345, 8.274, 13.493], [7.115, 12.987, 12.274], [1.981, 6.899, 6.467], [13.737, 6.18, 5.799], [12.939, 14.087, 8.251], [14.485, 9.034, 13.333]], "Te": [[1.827, 13.566, 1.112], [10.146, 4.991, 0.477], [10.365, 0.989, 13.689], [14.303, 12.671, 3.483], [4.118, 5.168, 12.594], [4.171, 14.381, 4.031], [5.912, 0.362, 6.386], [3.03, 4.748, 5.622], [11.824, 14.486, 6.036], [12.774, 11.57, 8.499], [4.102, 4.765, 1.493], [1.529, 2.679, 6.766], [0.026, 14.949, 8.237], [2.022, 10.137, 8.105], [2.494, 13.314, 5.863], [0.864, 4.241, 1.031], [6.909, 4.069, 5.455], [11.68, 7.593, 6.266], [7.496, 6.218, 0.039], [9.185, 11.299, 6.692], [0.835, 8.215, 11.614], [2.039, 0.669, 15.012], [9.615, 9.452, 14.925], [5.341, 0.98, 1.396], [1.62, 12.781, 11.762], [12.722, 10.591, 4.408], [2.868, 7.637, 14.731], [9.773, 12.0, 2.828], [9.494, 14.087, 9.921], [13.24, 3.725, 6.043], [10.736, 3.646, 4.883], [12.281, 13.011, 15.179], [7.652, 2.569, 1.36], [11.261, 2.171, 9.615], [3.709, 12.162, 10.047], [1.661, 2.04, 11.128], [0.138, 10.736, 14.915], [12.549, 9.833, 11.928], [10.592, 6.927, 2.379], [4.752, 7.372, 4.162], [9.213, 10.226, 10.698], [0.098, 0.835, 3.395], [3.878, 12.1, 15.286], [6.106, 10.799, 13.178], [7.762, 3.289, 12.31], [8.096, 15.137, 4.787], [9.486, 5.182, 8.597], [14.783, 6.971, 3.642], [11.223, 0.584, 2.511], [6.897, 14.929, 13.783], [10.308, 6.392, 12.125], [5.291, 8.26, 0.465], [15.182, 6.565, 7.824], [5.787, 13.948, 10.341], [8.255, 13.529, 0.693], [6.139, 11.415, 4.117], [2.355, 9.944, 3.287], [13.765, 3.184, 12.771], [4.772, 11.048, 6.49], [7.864, 7.458, 3.232], [13.424, 3.493, 1.062], [3.1, 1.601, 8.781], [7.202, 7.864, 7.384], [5.6, 5.215, 9.317], [7.436, 1.548, 8.627], [13.283, 7.28, 14.746], [7.629, 6.958, 12.341]]}}, "run_times": ["melt and quench on a learned NEP in LAMMPS, and an anneal on PET-MAD-S 1.6, 6 runs (100 atoms): 1,146 to 1,201 s each on 4 vCPUs (AMD EPYC).", "r²SCAN+rVV10 relaxation in VASP, 6 runs (100 atoms): 626 to 2,996 s each on 16 vCPUs (AMD EPYC, Intel Xeon).", "r²SCAN response to a field in VASP (100 atoms): 3,762 s on 16 vCPUs (AMD EPYC).", "r²SCAN+rVV10 force constants in VASP (100 atoms): 746 s on 16 vCPUs (AMD EPYC).", "r²SCAN+rVV10 elastic constants in VASP, 6 runs (100 atoms): 832 to 1,535 s each on 16 vCPUs (AMD EPYC, Intel Xeon).", "HSE06 levels in VASP, 4 runs (100 atoms): 236 to 1,531 s each on 16 vCPUs (AMD EPYC).", "r²SCAN optical spectrum in VASP, 4 runs (100 atoms): 594 to 1,474 s each on 16 vCPUs (AMD EPYC).", "r²SCAN response to a field in VASP, with no result, 3 runs: 86 to 199 s each on 16 vCPUs (AMD EPYC, Intel Xeon)."]}